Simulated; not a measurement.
{"material": "amorphous Si₈₀Al₂₀ oxynitride with 71% N", "family": "silicate glasses and oxynitrides", "design": {"base": "Si", "second": "Al", "second_percent": 20, "third": null, "third_percent": 0, "fourth": null, "fourth_percent": 0, "nitrogen": 71}, "nominal_atomic_percent": {"Al": 8.33, "N": 41.44, "O": 16.93, "Si": 33.3}, "method": "One cell of this glass, which learned potentials quenched from the melt and DFT then relaxed. One cell's values scatter about the glass's. Springs kept the hot anions from pairing. So fast a quench leaves more disorder than a real glass has, and the composition may really crystallise or unmix. VASP then calculated the cells in r²SCAN+rVV10 at one k-point, without spin. A cell counts as relaxed if no force is over 0.15 eV/Å. A learned potential proposes how the ions follow a strain or a field, and directions in which it slides are pinned. That can leave one cell's modulus a fifth too high. The moduli are Voigt's averages, an upper bound. Neighbours are counted within 1.32 times the cation's usual distance to its three nearest anions, and their means are over the cations. The mean bond length averages each kind of bond's median. The formation energy is from the elements' crystals and molecules, whose runs had their own cutoff and k-meshes, with no correction. The electrons' responses are plain r²SCAN's. The spectrum is of independent electrons on a finer mesh, with the empty bands raised by HSE06's shift. Tauc's line is fitted where α is 30,000 to 200,000 per cm, and no gap is given where it ends well below the cells' lowest transitions. The index is at 633 nm, from ε∞ in a finite field, with that spectrum's dispersion.", "check_against_measurements": {"summary": "Against measurements on dense films and bulk glasses of oxides and oxynitrides, this method's mean error, and its root-mean-square error in a change, were: density 1% low and 5% (45 cases); Young's modulus 18% low and 21% (29 cases); index 1% high and 3% (34 cases); dielectric constant κ 3% low and 37% (76 cases); Tauc gap 13% low and 23% (31 cases, and 1 with no value). Over amorphous materials of all sorts, they were 1% high and 2% for 50 bond lengths, and 1% high and 13% for 53 coordination numbers. No formation energy or thermal conductivity was compared.", "properties": {"density": {"bar": "met", "least_change_taken_as_resolved": "12%"}, "Young's modulus": {"bar": "missed, with an error in a change of 21% (23% among films), against a bar of 11% and 64% for predicting no change", "least_change_taken_as_resolved": "26%"}, "refractive index": {"bar": "missed, with an error in a change of 4.1% among films, against a bar of 3.5% and 19% for predicting no change", "least_change_taken_as_resolved": "7%"}, "dielectric constant κ": {"bar": "missed, with an error in a change of 37% (45% among films), against a bar of 15% and 90% for predicting no change", "least_change_taken_as_resolved": "45%"}, "Tauc gap": {"bar": "missed, with an error in a change of 23%, against a bar of 9% and 39% for predicting no change", "least_change_taken_as_resolved": "26%"}, "mean bond length": {"bar": "missed, with an error in a change of 2.7% among films, against a bar of 2% and 22% for predicting no change", "least_change_taken_as_resolved": "4%"}, "mean coordination number": {"bar": "missed, with an error in a change of 13% (15% among films), against a bar of 10% and 69% for predicting no change", "least_change_taken_as_resolved": "17%"}}}, "atoms_in_the_cell": {"Al": 8, "N": 42, "O": 17, "Si": 34}, "density_g_per_cm3": 3.04, "youngs_modulus_gpa": 229.479, "mean_coordination": 4.024, "mean_bond_length_angstrom": 1.747, "formation_energy_ev_per_atom": -1.627, "bulk_modulus_gpa": 155.492, "shear_modulus_gpa": 91.497, "failures": [], "structure_from_the_learned_potential": {"cubic_cell_side_angstrom": 10.35, "positions_angstrom": {"Al": [[6.323, 7.172, 5.19], [0.656, 10.114, 9.34], [1.496, 6.34, 8.483], [1.149, 2.295, 4.72], [9.321, 1.048, 5.651], [5.629, 5.257, 2.809], [5.846, 1.755, 2.927], [6.644, 1.213, 9.71]], "N": [[3.084, 4.889, 4.949], [8.463, 0.802, 9.885], [5.507, 7.481, 3.438], [5.913, 8.886, 1.038], [3.709, 10.136, 10.049], [1.806, 9.89, 7.948], [2.947, 2.274, 4.397], [9.943, 6.273, 8.48], [9.331, 5.236, 0.672], [0.491, 3.81, 5.574], [5.124, 3.508, 6.116], [9.035, 8.824, 7.76], [1.583, 0.9, 2.745], [9.148, 4.751, 3.425], [8.519, 9.893, 5.241], [7.976, 3.612, 5.963], [6.513, 2.495, 8.336], [9.541, 2.147, 4.112], [2.99, 7.511, 4.555], [2.475, 7.658, 9.422], [2.619, 2.386, 0.507], [4.426, 0.466, 2.644], [1.423, 4.089, 2.164], [7.884, 7.486, 10.02], [3.311, 8.407, 1.797], [8.32, 7.28, 5.189], [3.733, 2.628, 8.677], [5.358, 3.501, 3.581], [8.636, 1.242, 7.282], [0.875, 9.26, 0.615], [7.999, 7.116, 2.39], [6.742, 5.453, 4.345], [9.968, 2.572, 1.363], [5.03, 6.613, 6.396], [2.103, 6.147, 6.808], [6.325, 5.49, 1.044], [9.055, 3.449, 8.91], [6.61, 9.809, 8.812], [0.597, 8.632, 5.752], [3.624, 4.884, 0.228], [3.052, 10.1, 5.259], [1.325, 4.584, 9.332]], "O": [[4.787, 0.993, 6.902], [0.848, 8.595, 3.15], [7.321, 6.692, 7.612], [5.348, 7.228, 9.32], [6.438, 1.29, 4.585], [0.686, 6.25, 4.493], [7.439, 1.956, 2.172], [7.032, 9.622, 3.186], [1.58, 6.536, 1.353], [9.429, 0.098, 2.319], [5.326, 1.659, 0.422], [4.138, 8.888, 7.486], [0.585, 1.473, 9.43], [5.841, 9.235, 5.562], [3.805, 5.824, 2.555], [5.466, 4.99, 8.659], [0.759, 0.948, 5.83]], "Si": [[8.631, 7.294, 8.48], [8.204, 10.286, 8.315], [3.848, 1.518, 10.046], [8.953, 1.628, 2.535], [8.018, 2.795, 7.614], [8.274, 6.209, 3.86], [4.372, 9.678, 1.307], [0.578, 9.866, 2.188], [1.458, 5.17, 5.516], [1.286, 7.762, 4.473], [6.669, 8.256, 2.453], [2.025, 7.975, 0.685], [9.221, 8.55, 5.939], [5.758, 6.386, 7.866], [5.158, 5.499, 10.183], [3.099, 9.099, 8.726], [2.572, 5.263, 1.564], [3.857, 7.46, 3.114], [4.47, 9.919, 6.274], [4.008, 3.502, 4.768], [6.46, 3.91, 5.112], [9.313, 3.721, 4.828], [1.602, 9.945, 6.269], [3.117, 0.72, 3.73], [9.543, 2.099, 9.9], [6.468, 8.49, 9.846], [6.977, 10.14, 4.704], [3.471, 6.355, 5.819], [2.712, 3.675, 9.634], [7.934, 6.261, 0.893], [9.967, 4.829, 9.373], [10.021, 4.36, 1.96], [5.042, 2.501, 7.512], [1.469, 2.372, 1.703]]}}, "structure_relaxed_by_dft": {"cubic_cell_side_angstrom": 10.352, "positions_angstrom": {"Al": [[6.327, 7.173, 5.181], [0.686, 10.143, 9.371], [1.496, 6.348, 8.493], [1.148, 2.31, 4.752], [9.329, 1.041, 5.646], [5.632, 5.269, 2.802], [5.845, 1.761, 2.934], [6.642, 1.205, 9.696]], "N": [[3.08, 4.889, 4.967], [8.458, 0.803, 9.874], [5.509, 7.461, 3.424], [5.918, 8.881, 1.034], [3.708, 10.133, 10.05], [1.803, 9.896, 7.959], [2.929, 2.288, 4.37], [9.952, 6.27, 8.472], [9.332, 5.234, 0.665], [0.486, 3.821, 5.598], [5.117, 3.504, 6.112], [9.008, 8.809, 7.731], [1.575, 0.886, 2.737], [9.157, 4.749, 3.427], [8.528, 9.896, 5.217], [7.97, 3.611, 5.959], [6.515, 2.499, 8.33], [9.563, 2.151, 4.116], [2.993, 7.52, 4.553], [2.483, 7.655, 9.429], [2.626, 2.388, 0.519], [4.426, 0.476, 2.642], [1.42, 4.089, 2.161], [7.896, 7.492, 10.012], [3.32, 8.409, 1.794], [8.319, 7.275, 5.191], [3.727, 2.626, 8.679], [5.354, 3.507, 3.582], [8.64, 1.236, 7.275], [0.868, 9.253, 0.62], [8.006, 7.116, 2.385], [6.752, 5.446, 4.333], [9.964, 2.579, 1.37], [5.042, 6.615, 6.389], [2.107, 6.166, 6.818], [6.328, 5.496, 1.035], [9.057, 3.447, 8.912], [6.614, 9.81, 8.805], [0.601, 8.644, 5.754], [3.618, 4.884, 0.236], [3.056, 10.111, 5.265], [1.327, 4.587, 9.326]], "O": [[4.794, 0.993, 6.918], [0.841, 8.589, 3.15], [7.335, 6.629, 7.628], [5.359, 7.227, 9.314], [6.44, 1.293, 4.59], [0.684, 6.259, 4.511], [7.442, 1.97, 2.193], [7.016, 9.62, 3.191], [1.582, 6.538, 1.36], [9.423, 0.104, 2.314], [5.33, 1.645, 0.412], [4.131, 8.887, 7.485], [0.593, 1.496, 9.467], [5.839, 9.239, 5.559], [3.805, 5.821, 2.563], [5.433, 4.984, 8.654], [0.76, 0.955, 5.843]], "Si": [[8.635, 7.284, 8.47], [8.21, 10.277, 8.304], [3.843, 1.514, 10.048], [8.959, 1.638, 2.543], [8.021, 2.79, 7.61], [8.28, 6.208, 3.854], [4.381, 9.683, 1.309], [0.569, 9.861, 2.189], [1.457, 5.178, 5.535], [1.291, 7.77, 4.48], [6.673, 8.254, 2.448], [2.03, 7.977, 0.691], [9.219, 8.553, 5.928], [5.76, 6.374, 7.862], [5.152, 5.492, 10.187], [3.098, 9.096, 8.73], [2.569, 5.262, 1.572], [3.857, 7.462, 3.112], [4.468, 9.927, 6.277], [4.0, 3.503, 4.76], [6.452, 3.911, 5.106], [9.316, 3.73, 4.837], [1.608, 9.952, 6.278], [3.109, 0.721, 3.722], [9.534, 2.102, 9.914], [6.48, 8.495, 9.843], [6.979, 10.145, 4.706], [3.473, 6.365, 5.824], [2.709, 3.675, 9.642], [7.942, 6.266, 0.884], [9.973, 4.828, 9.369], [10.023, 4.368, 1.959], [5.04, 2.511, 7.512], [1.473, 2.368, 1.717]]}}, "run_times": ["melt and quench on the learned potential PET-MAD-S 1.6 (with VASP's single points, to correct its pressure), 5 runs (101 to 103 atoms): 7,047 to 7,834 s each on 4 vCPUs (AMD EPYC).", "r²SCAN+rVV10 relaxation in VASP, 6 runs (101 to 103 atoms): 173 to 440 s each on 16 vCPUs (AMD EPYC, Intel Xeon).", "r²SCAN response to a field in VASP, 4 runs (101 to 103 atoms): 384 to 820 s each on 16 vCPUs (AMD EPYC, Intel Xeon).", "r²SCAN+rVV10 force constants in VASP, 4 runs (101 to 103 atoms): 318 to 781 s each on 16 vCPUs (AMD EPYC, Intel Xeon).", "r²SCAN+rVV10 elastic constants in VASP, 6 runs (101 to 103 atoms): 555 to 889 s each on 16 vCPUs (AMD EPYC, Intel Xeon).", "HSE06 levels in VASP, 4 runs (101 to 103 atoms): 107 to 156 s each on 16 vCPUs (AMD EPYC).", "r²SCAN optical spectrum in VASP, 4 runs (101 to 103 atoms): 425 to 546 s each on 16 vCPUs (AMD EPYC).", "melt and quench on the learned potential PET-MAD-S 1.6 (101 atoms): 3,283 s on 4 vCPUs (Intel Xeon)."]}